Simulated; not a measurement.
{"formula": "BaCaAl4O8", "space_group": "P-31m", "property": "Seebeck coefficient against doping and temperature", "of": {"carriers": "holes"}, "method": {"name": "Boltzmann equation at a constant relaxation time, on r²SCAN's bands with spin–orbit coupling", "program": "The DFT code and BoltzTraP2 26.3.1", "known_error": "In our only tests with gaps over 1 eV in r²SCAN, on three oxides and TiCoSb, whose gaps reach 2.2 eV, it fell short of all 14 measured coefficients, typically by a third."}, "notes": ["BoltzTraP2 interpolated the bands from 53 k-points that symmetry leaves distinct, and misses further points near the edges by about 1 meV.", "Each mass is that of one parabolic band with as many holes and the same conductivity or Seebeck coefficient.", "The values without an axis are for grains of all orientations side by side.", "While one sign of carrier conducts, the coefficient depends on how the relaxation time changes with energy, and not on its length. The second set of values has scattering in proportion to the density of states, which in doped crystals missed measurements by more, nearly always falling short, and sometimes had the wrong sign.", "Doping only moves the Fermi level in the static crystal's bands, which is crude at 10²¹ per cm³. Phonon drag and polarons are left out, and whether the crystal can be so doped or so heated isn't calculated.", "The remaining notes are on the crystal's structure and ground state.", "The gap in r²SCAN is typically 20 to 30% too narrow, by our tests."], "caution": "Some of these results are doubtful; see the notes after them.", "structure": {"cell": {"a": 5.226, "c": 7.551}, "sites": [["Ba", "1a", 0, 0, 0], ["Ca", "1b", 0, 0, 0.5], ["Al", "4h", "1/3", "2/3", 0.232], ["O", "2c", "1/3", "2/3", 0], ["O", "6k", 0.354, 0, 0.2995]], "relaxed_in": "r²SCAN", "starting_structure": "a calculated one from the Open Quantum Materials Database"}, "values": {"net_doping_per_cm3": [1e+18, 1e+19, 1e+20, 1e+21], "seebeck_coefficient_microvolt_per_K": {"300 K": [717, 519, 327, 160], "600 K": [811, 612, 414, 221], "900 K": [847, 649, 450, 253]}, "seebeck_coefficient_with_scattering_by_density_of_states_microvolt_per_K": {"300 K": [602, 405, 218, 89], "600 K": [740, 541, 346, 169], "900 K": [802, 604, 407, 216]}, "seebeck_coefficient_by_axis_microvolt_per_K": {"a": {"300 K": [724, 526, 334, 168], "600 K": [816, 618, 420, 225], "900 K": [843, 645, 446, 248]}, "c": {"300 K": [687, 489, 294, 115], "600 K": [777, 578, 381, 191], "900 K": [870, 673, 475, 289]}}, "conductivity_over_relaxation_time_1e18_per_ohm_m_s": {"300 K": [0.0058, 0.058, 0.57, 5.2], "600 K": [0.0045, 0.045, 0.44, 4.2], "900 K": [0.0036, 0.036, 0.36, 3.4]}, "conductivity_over_relaxation_time_by_axis_1e18_per_ohm_m_s": {"a": {"300 K": [0.007, 0.07, 0.69, 6.5], "600 K": [0.0058, 0.058, 0.57, 5.5], "900 K": [0.0047, 0.047, 0.46, 4.5]}, "c": {"300 K": [0.0033, 0.033, 0.32, 2.5], "600 K": [0.0019, 0.019, 0.18, 1.6], "900 K": [0.0014, 0.014, 0.14, 1.3]}}, "fermi_level_below_the_valence_band_top_eV": {"300 K": [-0.14, -0.08, -0.02, 0.06], "600 K": [-0.36, -0.24, -0.12, 0.01], "900 K": [-0.59, -0.42, -0.24, -0.05]}, "conductivity_mass_in_electron_masses": {"300 K": [4.9, 4.9, 5.0, 5.5], "600 K": [6.3, 6.3, 6.3, 6.7], "900 K": [7.9, 7.9, 7.9, 8.3]}, "seebeck_mass_in_electron_masses": {"300 K": [5.6, 5.7, 5.9, 6.7], "600 K": [5.8, 5.8, 5.8, 5.7], "900 K": [5.1, 5.2, 5.1, 5.0]}, "highest_power_factor_over_relaxation_time_1e10_W_per_m_K2_s": {"300 K": 13, "600 K": 20, "900 K": 22}, "doping_at_that_power_factor_per_cm3": {"300 K": 1e+21, "600 K": 1e+21, "900 K": 1e+21}, "seebeck_coefficient_at_that_power_factor_microvolt_per_K": {"300 K": 160, "600 K": 221, "900 K": 253}, "gap_of_these_bands_eV": 5.34}, "ground_state": {"method": "r²SCAN", "program": "dft", "energy_above_hull_meV_per_atom": 0, "magnetic_order": "none"}, "notes_on_the_results": {"notes": ["The bands have a gap of 5.34 eV, against a gap of 5.36 eV without spin–orbit coupling.", "Within 0.3 eV of their top, the valence bands have maxima at Γ (one valley), at Γ (one valley, 0.04 eV lower) and at a point near k = (0.67, −0.33, 0.23) (2 valleys, 0.29 eV lower). Here k is in the reciprocal axes of the conventional cell. Valleys with a barrier of under 15 meV between them count as one.", "The highest power factor is sought among the dopings of 10¹⁷ to 10²¹ per cm³ that give the coefficient the carriers' own sign, and leave the Fermi level within 0.5 eV of the gap. At 300, 600 and 900 K it is still rising at one of those limits."]}, "run_times": {"this_property": ["r²SCAN+SOC single point with band energies, 3 runs (14 atoms, 48 k-points): from 10 s (bands at 32 k-points) to 17 s (bands at 6 k-points) on 16 vCPUs (Intel Xeon), summing to 40 s.", "BoltzTraP2, band interpolation and Boltzmann transport (14 atoms, 10 bands, 53 irreducible k-points): 6 s on 4 vCPUs (AMD EPYC).", "BoltzTraP2, band interpolation and search for valleys (14 atoms, 10 bands, 53 irreducible k-points): 2 s on 4 vCPUs (AMD EPYC).", "Together these used 11 vCPU-minutes."]}}